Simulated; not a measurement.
{"formula": "ZnAl10O16", "space_group": "R3m", "property": "point defect", "of": {"defect": "interstitial Al"}, "method": {"name": "r²SCAN supercell at one k-point, searched from several starting structures in PBEsol, corrected for its size, and set against HSE06's band edges", "program": "VASP 6.6.1, with our DFT code for the band edges and the permittivity, and pydefect 0.10.1 for the correction"}, "notes": ["Charges from +3 to +1 were calculated, in a supercell of 81 atoms whose images lie 9.6 Å apart. There, at one mean-value k-point, away from Γ, VASP relaxed six defect structures with PBEsol, and then, with r²SCAN, the best at each charge that the defect held. A relaxation stops, often at its first step in the second functional, once it is predicted to gain under 4 meV more in the first or 8 meV in the second, and that gain is counted. One that runs out of steps may have up to 50 meV left. The size correction (after Kumagai and Oba) uses a static permittivity of 8.4 to 8.6 by axis.", "But for a few atoms, the crystal's cell is nearly 2 copies of a smaller one. The smaller cell's bands and phonon branches are folded into this one's zone, so a gap may be direct, or a state or mode lie at Γ, only by that folding.", "The remaining notes are on the crystal's structure and ground state.", "The gap in r²SCAN is typically 20 to 30% too narrow, by our tests."], "caution": "Some of these results are doubtful; see the notes after them.", "values": {"host_band_gap_eV": 6.41, "stable_charges": [3, 2], "further_charges_may_be_stable": true, "transition_levels": [{"charges": "+3/+2", "above_valence_band_eV": null, "below_conduction_band_eV": null}], "formation_energy_with_fermi_level_at_valence_band_top_eV": {"+3": -9.73, "+2": null}, "formation_energy_with_fermi_level_in_mid_gap_eV": -0.12, "growth_for_these_energies": {"favours_the_defect": "most", "chemical_potentials_from_elements_at_0_K_eV": {"Al": -2.67}, "in_equilibrium_with": ["the phases into which the crystal would decompose, in its place", "elemental Zn", "solid Al₂O₃ from the Materials Project", "solid ZnAl₂O₄ from the Materials Project"]}, "opposite_growth": {"chemical_potentials_from_elements_at_0_K_eV": {"Al": -6.62}, "in_equilibrium_with": ["the phases into which the crystal would decompose, in its place", "O₂ gas at 1000 K and 1 bar", "solid Al₂O₃ from the Materials Project"], "adds_to_formation_energy_eV": 3.95}}, "structure": {"cell": {"a": 5.656, "c": 27.116}, "sites": [["Zn", "3a", 0, 0, 0.0002], ["Al", "3a", 0, 0, 0.1185], ["Al", "3a", 0, 0, 0.3118], ["Al", "3a", 0, 0, 0.5001], ["Al", "3a", 0, 0, 0.6213], ["Al", "9b", 0.1615, 0.8385, 0.8895], ["Al", "9b", 0.1686, 0.8314, 0.3968], ["O", "3a", 0, 0, 0.1874], ["O", "3a", 0, 0, 0.4344], ["O", "3a", 0, 0, 0.6878], ["O", "3a", 0, 0, 0.9273], ["O", "9b", 0.1542, 0.8458, 0.2676], ["O", "9b", 0.165, 0.835, 0.7629], ["O", "9b", 0.166, 0.834, 0.5237], ["O", "9b", 0.1875, 0.8125, 0.0217]], "relaxed_in": "r²SCAN", "starting_structure": "a calculated one from the Materials Project"}, "ground_state": {"method": "r²SCAN", "program": "our DFT code", "energy_above_hull_meV_per_atom": 29, "magnetic_order": "none"}, "notes_on_the_results": {"notes": ["Aligned by the mean electrostatic potential, HSE06's valence-band top lies 0.93 eV below r²SCAN's, and its conduction-band bottom 0.15 eV above r²SCAN's, whose gap is 5.33 eV with the supercell's settings. Unless it is said below, a deep level stays put while those edges move, so its depth changes by that edge's shift.", "The level (+3/+2) isn't settled: at a charge of +2, no state was found that holds its electron, but with a calculated band mass of 0.41 free-electron masses that would be bound too tightly for a hydrogen-like model. It isn't known whether the defect can turn negative.", "At a charge of +3, it has 6 O at 1.90 Å.", "These energies put the crystal 29 meV per atom above its competing phases of other formulas, which is within the functional's error, so it is taken as level with them, which narrows the chemical potentials' range or fixes them. From its element at 0 K, whatever else that would form, it costs 2.67 eV less.", "These further numbers aren't settled. With a calculated band mass of 0.41 free-electron masses, a hydrogen-like model would bind the electron at a charge of +2 by roughly 0.7 eV, though it doesn't hold for so tight an orbit.", "Whether a charge more negative than +2 is stable isn't known, since that turns on an energy that this method can't give.", "These numbers aren't settled, and are only for information. With the Fermi level at the valence-band top, the formation energy came out at −3.57 eV or less at a charge of +2, 2.59 eV or less at +1 and 8.92 eV or less at 0. A bound isn't a run's energy, but that of the next charge with a weakly bound carrier added.", "O₂ is taken as no richer than at 1000 K and 1 bar, and all else is at 0 K. With the Fermi level less than 3.24 eV above the valence-band top its energy is below zero, so it would form until it had pushed the Fermi level back.", "The size correction reaches 3.0 eV, so the energy at a charge of +3 is less sure. Only its likeliest places were calculated, so a lower one may have been missed. Only the nearest neighbours are listed, so longer bonds may be left out. HSE06 often makes so wide a gap too narrow, by a few tenths of an eV or, in the widest, by over 2 eV, so levels may lie further from one edge or both than is given, and one just inside the true gap may be missed. The edges' error also passes into the formation energies of charged states, and of those with a shallow or localised carrier."], "on_the_method": {"known_error": "This sort of defect wasn't checked systematically, but donors' levels deeper than 0.1 eV were 0.4 eV from measured ones on average, and anion vacancies' 0.6 eV; formation energies were 0.5 eV off for Schottky and Frenkel pairs, nearly all in halides, and a like calculation of neutral oxygen vacancies was 0.8 eV off."}}, "run_times": {"this_property": ["Our DFT code, r²SCAN single point (27 atoms, 32 k-points): 10 s on 4 vCPUs (Intel Xeon Platinum 8488C).", "Our DFT code, HSE06 single point with band energies (27 atoms, 25 k-points, bands at 1 k-point): 41 s on 16 vCPUs (AMD EPYC).", "Our DFT code, r²SCAN single point with band energies (27 atoms, 108 k-points, bands at 4 k-points): 18 s on 4 vCPUs (AMD EPYC).", "Our DFT code, r²SCAN DFPT Γ-point phonons, permittivity and Born charges with their ground state (27 atoms, 32 k-points, further k-points of its own for the field's response): 43 s on 16 vCPUs (AMD EPYC).", "pydefect, finite-size charge corrections, 7 runs: 2 to 3 s each on 4 vCPUs (AMD EPYC), summing to 15 s.", "Its runs, timed or not, include those on the perfect crystal, and any on an element, but not those behind its hull of competing phases."]}}